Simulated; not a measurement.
{"material": "amorphous SiO₂/largely crystalline HfO₂ with an oxide layer of 75% Zr and 25% Mg", "family": "dipole layers between amorphous silica and largely crystalline hafnia", "design": {"dopant": "Mg", "codopant": "Zr", "share": 75}, "added_cations_1e14_per_cm2": {"Mg": 1.81, "Zr": 5.44}, "method": "Learned potentials made this structure. NEP89 quenched the two films, and PET-MAD relaxed them, and then, with every mass set to 25 u, melted the middle of the stack at 5000 K, held it at 3200 K for 4.5 ps, cooled it to 1400 K in 9 ps and then to 100 K, and relaxed it. r²SCAN at 500 eV (PAW, Γ point, dipole correction) then relaxed it for up to 12 steps, towards 0.12 eV/Å. Atoms tagged 0 stayed where the potentials put them, and those tagged 2 moved as one body. The undoped stacks' and crystalline oxides' values were calculated beforehand in the DFT code, with the same PAW files. A threshold shift is the vacuum step of a blank, which is the same stack with a layer of HfO₂, less this stack's.", "check_against_measurements": "This method missed its check: for six elements, differences between mean shifts were 0.32 V off, where 0.25 was allowed and predicting no change gives 0.44. That supports a large change's direction, and not its size. The other quantities are unchecked. No measured shift was compared for Zr.", "limits": "There is no silicon channel, gate metal or fixed charge, and the layer was put at the interface by hand. The potentials have no explicit long-range electrostatics. PET-MAD's energies favour large dipoles more than r²SCAN's do, so it probably exaggerates differences between layers. The slab's free faces can set its gap. The melt's height is fixed by an assumed volume for each oxide, which the added thickness mostly repeats.", "note": "This is one small glass. Its step scatters from glass to glass by 0.6 to 1.2 V, depending on the layer, so only the mean of many is a prediction. A state's shares are as the DFT code divides it among the atoms, and another division would give other shares.", "zero_of_the_shifts": "The blank only adds HfO₂ to HfO₂, which should shift nothing, yet its vacuum step lies 0.26 ± 0.05 V from that of the stack with no layer, for an unknown cause. So the zero of these shifts is unsure by about that much, and those from the blank were mostly more negative than the measured ones. This layer's mean shift is negative from the blank and positive from the stack with no layer, so the calculation doesn't show which way it moves a threshold.", "threshold_shift_of_all_cells_V": {"mean": -0.092, "standard_error": 0.061, "cells": 128, "mean_from_the_stack_with_no_layer": 0.173}, "r2SCAN": {"vacuum_step_hafnia_less_silica_eV": -1.171, "slab_gap_eV": 3.951, "highest_filled_state_shares": {"O": 0.95, "Si": 0.0, "Hf": 0.04, "Zr": 0.0, "Mg": 0.0}, "lowest_empty_state_shares": {"O": 0.34, "Si": 0.01, "Hf": 0.03, "Zr": 0.62, "Mg": 0.0}, "threshold_shift_V": -0.354, "largest_force_left_eV_per_angstrom": 0.109, "dopants": {"Mg": {"effective_coordination_number": 5.05, "oxygen_bond_angstrom": 2.067, "share_of_its_oxygens_on_Si": 0.36, "share_of_its_oxygens_on_Hf": 0.45}, "Zr": {"effective_coordination_number": 4.82, "oxygen_bond_angstrom": 2.048, "share_of_its_oxygens_on_Si": 0.29, "share_of_its_oxygens_on_Hf": 0.62}}, "Si_O_Si_bridges": 42, "oxygens_on_one_Si": 12, "O_O_bonds": 0}, "structure_from_the_learned_potentials": {"cell_angstrom": [10.5, 10.5, 29.0], "elements": "O Si Si O O O Si O O O O Si O Si Si O Si Si O O O Si Si O O O O O O O O O Si O O O Si Si O O O Si O O O O Si O Si O Si O O O O Si O O Si Si O O Si Si O O Si O Si O O O Hf O O Hf O O Hf O O O Hf Hf Hf O O Hf O O Hf O O Hf O O O Hf O O O O O O Hf Hf O O O O O O O O O O O Hf Hf O O O O O O Hf Hf O O Hf O O Hf Hf Hf O O O O Hf O Hf Hf Hf O Zr Mg O O O O O O O Zr Zr O O O Zr O Mg O Zr Zr O", "tags": "1101111001111010111110111011011110010100000000110000011001111100100100001221221122211221221112221111111221112112122212211121221222112222211112211111111111111111111111", "positions_angstrom": [[1.368, 2.506, 9.7], [2.036, 8.283, 9.376], [0.545, 3.571, 8.861], [0.476, 2.371, 12.382], [0.032, 4.615, 10.006], [7.042, 2.857, 12.588], [3.424, 6.732, 13.124], [4.433, 6.752, 5.274], [5.133, 9.379, 5.77], [8.946, 9.106, 10.603], [4.858, 5.518, 9.495], [9.562, 5.619, 10.808], [9.377, 4.172, 14.694], [8.955, 9.348, 6.91], [3.687, 1.047, 11.422], [5.259, 4.156, 5.33], [4.356, 8.933, 11.088], [6.232, 6.267, 13.335], [3.123, 5.178, 12.758], [5.741, 9.262, 10.306], [8.626, 4.754, 11.774], [8.358, 6.497, 8.164], [10.179, 8.424, 11.443], [6.073, 5.299, 12.067], [9.022, 9.667, 15.328], [4.256, 7.725, 7.711], [8.787, 6.497, 9.692], [0.945, 8.586, 10.476], [6.817, 6.023, 8.088], [1.66, 3.518, 14.916], [8.527, 1.748, 15.033], [2.161, 7.363, 13.87], [5.858, 0.207, 9.499], [9.848, 2.943, 7.886], [9.446, 10.3, 8.124], [3.994, 7.568, 11.83], [4.066, 5.213, 5.708], [0.811, 1.649, 10.976], [5.896, 3.523, 7.74], [5.955, 1.586, 5.814], [10.474, 4.151, 5.597], [6.244, 3.152, 6.194], [1.408, 8.662, 7.947], [2.59, 8.597, 5.706], [10.284, 9.016, 5.985], [8.441, 7.936, 7.484], [7.132, 4.105, 11.622], [7.429, 0.586, 9.65], [6.064, 0.06, 6.428], [7.864, 3.404, 6.008], [1.165, 8.214, 6.414], [2.559, 4.74, 5.26], [1.379, 4.453, 7.763], [4.752, 1.219, 10.212], [2.135, 0.734, 11.181], [1.242, 4.994, 6.212], [0.971, 6.608, 6.243], [2.527, 6.724, 9.318], [9.244, 0.624, 15.986], [8.94, 10.463, 9.685], [9.969, 0.944, 10.45], [6.913, 3.98, 10.005], [9.262, 3.897, 6.672], [3.867, 6.323, 8.501], [3.295, 9.175, 9.887], [5.434, 0.229, 7.928], [4.122, 8.143, 6.113], [10.434, 9.101, 12.876], [6.134, 4.733, 8.801], [9.126, 5.378, 7.314], [7.634, 10.082, 6.271], [3.843, 5.244, 7.307], [0.362, 8.013, 14.516], [5.574, 7.666, 21.923], [5.573, 10.389, 21.73], [1.913, 0.018, 19.604], [9.073, 7.666, 21.922], [7.325, 5.18, 23.684], [7.438, 8.572, 14.797], [0.396, 9.036, 19.754], [9.076, 10.389, 21.73], [0.323, 2.739, 23.734], [9.073, 3.887, 23.311], [8.945, 5.04, 19.578], [7.264, 7.75, 18.416], [3.822, 5.18, 23.685], [9.072, 2.415, 21.922], [5.437, 5.064, 19.619], [3.823, 7.988, 23.737], [7.323, 2.738, 23.74], [9.155, 10.179, 19.534], [0.234, 1.053, 20.072], [10.163, 6.803, 11.739], [9.075, 9.136, 23.313], [0.324, 7.988, 23.736], [0.324, 10.43, 23.687], [7.107, 3.873, 19.634], [2.229, 5.202, 19.644], [7.519, 1.151, 19.934], [4.789, 6.654, 14.051], [7.28, 6.386, 20.066], [5.638, 1.498, 18.165], [2.286, 1.268, 18.016], [0.322, 5.18, 23.685], [2.074, 3.886, 23.311], [5.625, 5.26, 16.385], [3.818, 6.329, 20.114], [6.208, 10.106, 14.769], [7.323, 10.429, 23.687], [9.045, 7.182, 14.514], [2.284, 9.216, 18.155], [9.075, 5.14, 21.727], [3.872, 0.852, 20.036], [2.074, 10.389, 21.73], [5.574, 5.14, 21.729], [5.574, 2.415, 21.924], [3.684, 5.006, 15.643], [5.574, 3.886, 23.312], [7.323, 6.551, 22.211], [3.783, 3.735, 20.036], [0.306, 1.091, 15.706], [8.768, 0.792, 17.555], [2.074, 2.414, 21.922], [5.767, 9.087, 18.14], [3.824, 2.739, 23.738], [3.823, 1.3, 22.213], [3.813, 2.421, 18.524], [7.324, 7.988, 23.739], [2.073, 5.14, 21.728], [2.074, 9.136, 23.312], [0.311, 5.961, 19.985], [3.33, 0.621, 15.171], [0.323, 6.55, 22.21], [5.574, 9.136, 23.313], [0.322, 1.3, 22.212], [2.073, 7.666, 21.92], [3.823, 10.43, 23.688], [0.911, 8.905, 16.151], [7.282, 4.024, 16.575], [0.7, 8.009, 17.989], [2.048, 6.436, 17.981], [7.323, 1.3, 22.213], [3.823, 6.551, 22.211], [5.834, 10.441, 19.518], [4.939, 3.999, 17.797], [8.75, 5.707, 15.864], [7.271, 3.249, 14.52], [7.053, 7.226, 16.218], [5.695, 6.326, 18.047], [9.135, 8.655, 18.049], [7.46, 9.129, 19.96], [2.093, 3.87, 18.065], [9.354, 3.444, 18.518], [3.83, 2.153, 12.592], [3.454, 3.684, 13.981], [10.408, 2.586, 14.289], [6.868, 5.313, 14.527], [0.316, 6.248, 16.022], [5.187, 2.859, 14.763], [7.593, 2.562, 18.188], [8.747, 6.101, 17.891], [1.988, 0.081, 16.466], [6.914, 7.691, 13.079], [4.868, 0.875, 14.187], [1.868, 5.031, 16.495], [4.241, 10.178, 12.222]]}, "structure_after_r2SCAN": {"cell_angstrom": [10.5, 10.5, 29.0], "elements": "O Si Si O O O Si O O O O Si O Si Si O Si Si O O O Si Si O O O O O O O O O Si O O O Si Si O O O Si O O O O Si O Si O Si O O O O Si O O Si Si O O Si Si O O Si O Si O O O Hf O O Hf O O Hf O O O Hf Hf Hf O O Hf O O Hf O O Hf O O O Hf O O O O O O Hf Hf O O O O O O O O O O O Hf Hf O O O O O O Hf Hf O O Hf O O Hf Hf Hf O O O O Hf O Hf Hf Hf O Zr Mg O O O O O O O Zr Zr O O O Zr O Mg O Zr Zr O", "tags": "1101111001111010111110111011011110010100000000110000011001111100100100001221221122211221221112221111111221112112122212211121221222112222211112211111111111111111111111", "positions_angstrom": [[1.412, 2.524, 9.681], [2.067, 8.296, 9.365], [0.545, 3.571, 8.861], [0.578, 2.36, 12.373], [0.046, 4.613, 10.002], [7.124, 2.831, 12.547], [3.663, 6.75, 13.048], [4.433, 6.752, 5.274], [5.133, 9.379, 5.77], [9.023, 9.136, 10.635], [4.854, 5.505, 9.492], [9.599, 5.644, 10.794], [9.626, 4.154, 14.631], [8.955, 9.348, 6.91], [3.759, 1.032, 11.406], [5.259, 4.156, 5.33], [4.435, 8.92, 10.994], [6.45, 6.272, 13.272], [3.375, 5.185, 12.76], [5.819, 9.258, 10.23], [8.673, 4.778, 11.767], [8.358, 6.497, 8.164], [10.26, 8.438, 11.465], [6.148, 5.272, 12.056], [9.228, 9.673, 15.397], [4.256, 7.725, 7.711], [8.804, 6.511, 9.685], [1.018, 8.641, 10.493], [6.817, 6.023, 8.088], [1.992, 3.49, 14.911], [8.791, 1.781, 15.094], [2.41, 7.411, 13.786], [5.922, 0.224, 9.478], [9.848, 2.943, 7.886], [9.446, 10.3, 8.124], [4.141, 7.525, 11.69], [4.066, 5.213, 5.708], [0.883, 1.65, 10.954], [5.896, 3.523, 7.74], [5.955, 1.586, 5.814], [10.474, 4.151, 5.597], [6.244, 3.152, 6.194], [1.408, 8.662, 7.947], [2.59, 8.597, 5.706], [10.284, 9.016, 5.985], [8.441, 7.936, 7.484], [7.204, 4.084, 11.59], [7.484, 0.612, 9.646], [6.064, 0.06, 6.428], [7.864, 3.404, 6.008], [1.165, 8.214, 6.414], [2.559, 4.74, 5.26], [1.379, 4.453, 7.763], [4.838, 1.232, 10.213], [2.209, 0.74, 11.147], [1.242, 4.994, 6.212], [0.971, 6.608, 6.243], [2.527, 6.726, 9.313], [9.517, 0.632, 16.003], [8.99, 10.475, 9.695], [10.026, 0.97, 10.434], [6.956, 3.98, 9.978], [9.262, 3.897, 6.672], [3.867, 6.323, 8.501], [3.352, 9.181, 9.82], [5.434, 0.229, 7.928], [4.122, 8.143, 6.113], [10.545, 9.08, 12.911], [6.134, 4.733, 8.801], [9.126, 5.378, 7.314], [7.634, 10.082, 6.271], [3.843, 5.244, 7.307], [0.645, 7.985, 14.523], [5.96, 7.792, 21.881], [5.958, 10.515, 21.687], [2.284, 0.127, 19.565], [9.459, 7.791, 21.879], [7.711, 5.306, 23.642], [7.73, 8.556, 14.7], [0.755, 9.149, 19.799], [9.462, 10.515, 21.688], [0.708, 2.865, 23.692], [9.459, 4.013, 23.269], [9.313, 5.179, 19.518], [7.616, 7.883, 18.384], [4.208, 5.306, 23.642], [9.457, 2.541, 21.879], [5.812, 5.17, 19.587], [4.208, 8.114, 23.694], [7.709, 2.864, 23.697], [9.521, 10.285, 19.534], [0.621, 1.179, 20.016], [10.255, 6.811, 11.698], [9.46, 9.262, 23.271], [0.71, 8.114, 23.694], [0.71, 10.556, 23.644], [7.505, 4.004, 19.569], [2.616, 5.302, 19.598], [7.899, 1.288, 19.906], [5.038, 6.806, 13.951], [7.679, 6.514, 20.028], [6.026, 1.666, 18.14], [2.699, 1.316, 17.94], [0.708, 5.306, 23.642], [2.46, 4.012, 23.268], [5.945, 5.421, 16.373], [4.182, 6.443, 20.061], [6.48, 10.056, 14.567], [7.709, 10.555, 23.644], [9.327, 7.168, 14.499], [2.59, 9.262, 18.156], [9.461, 5.266, 21.684], [4.248, 0.972, 19.993], [2.46, 10.514, 21.687], [5.96, 5.266, 21.686], [5.96, 2.541, 21.882], [4.036, 5.056, 15.574], [5.96, 4.012, 23.269], [7.709, 6.677, 22.168], [4.162, 3.835, 20.021], [0.584, 1.051, 15.699], [9.11, 0.862, 17.586], [2.46, 2.54, 21.879], [6.167, 9.26, 18.066], [4.209, 2.865, 23.695], [4.209, 1.426, 22.17], [4.172, 2.534, 18.483], [7.71, 8.114, 23.696], [2.458, 5.266, 21.686], [2.459, 9.262, 23.27], [0.692, 6.134, 19.913], [3.569, 0.418, 15.107], [0.708, 6.676, 22.168], [5.96, 9.262, 23.271], [0.708, 1.426, 22.169], [2.459, 7.792, 21.878], [4.209, 10.556, 23.645], [1.163, 8.841, 16.185], [7.575, 4.136, 16.56], [1.009, 8.047, 18.083], [2.376, 6.481, 17.902], [7.708, 1.426, 22.17], [4.209, 6.677, 22.168], [6.212, 10.588, 19.472], [5.246, 4.164, 17.781], [9.062, 5.69, 15.817], [7.476, 3.216, 14.479], [7.323, 7.244, 16.149], [6.056, 6.468, 18.06], [9.501, 8.754, 18.082], [7.8, 9.254, 19.94], [2.465, 3.93, 18.053], [9.741, 3.611, 18.404], [3.94, 2.113, 12.588], [3.774, 3.684, 13.952], [10.706, 2.589, 14.316], [7.046, 5.303, 14.473], [0.642, 6.14, 15.858], [5.413, 2.728, 14.748], [7.99, 2.67, 18.139], [9.125, 6.237, 17.828], [2.275, 0.03, 16.464], [7.261, 7.613, 12.983], [5.063, 0.781, 14.1], [2.225, 5.054, 16.45], [4.308, 10.134, 12.15]]}, "run_times": ["melt and quench of 2 cells with the learned potential PET-MAD, 64 runs (166 atoms): 2,265 to 5,915 s each on 4 vCPUs (AMD EPYC, Intel Xeon).", "r²SCAN relaxation, 128 runs (166 atoms): 116 to 1,186 s each on 16 vCPUs (AMD EPYC, Intel Xeon).", "HSE06 single point, 4 runs (166 atoms): 663 to 795 s each on 16 vCPUs (AMD EPYC, Intel Xeon)."]}